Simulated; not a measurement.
{"formula": "Rb2CdCrCl6", "space_group": "I4/mmm", "property": "band gap", "method": {"name": "HSE06, without phonons or spin–orbit coupling", "program": "dft", "known_error": "In our tests on 44 magnetic insulators of 3d metals, HSE06 missed the measured gap, mostly an edge of absorption, by 0.7 eV on average, and was usually too wide."}, "notes": ["The least direct gap is taken within one spin.", "HSE06 can hold up moments and open a false gap in a compound that is really a metal, as many with one d electron or a mixed valence are.", "Coordinates of k are in the reciprocal axes of the conventional cell.", "The remaining notes are on the crystal's structure and ground state.", "r²SCAN+U+rVV10 can choose the wrong magnetic order, or give one to a crystal that really has none.", "With a U, an order of the d orbitals can distort a crystal far more than it really does."], "caution": "The crystal's structure or ground state is in some doubt; see the notes after the results.", "values": {"band_gap_eV": 1.95, "gap_type": "indirect", "valence_top_at": "Γ", "conduction_bottom_at": "zone-boundary point k = (0.5, 0.5, 0.5)", "least_direct_gap_eV": 2.35, "least_direct_gap_at": "zone-boundary point k = (0.5, 0.5, 0.5)", "sizes_of_the_largest_moments_within_atomic_spheres_μB": {"Cr": 3.44}}, "structure": {"cell": {"a": 7.13, "c": 10.392}, "sites": [["Rb", "4d", 0, 0.5, 0.25], ["Cd", "2a", 0, 0, 0], ["Cr", "2b", 0, 0, 0.5], ["Cl", "4e", 0, 0, 0.2418], ["Cl", "8h", 0.2622, 0.2622, 0]], "relaxed_in": "r²SCAN+U+rVV10 (U = 1 eV on Cr)", "starting_structure": "a calculated one from the Alexandria database"}, "ground_state": {"method": "r²SCAN+U+rVV10", "program": "dft", "energy_above_hull_meV_per_atom": 18, "band_gap_eV": 0.58, "magnetic_order": "ferromagnetic"}, "notes_on_the_results": {"notes": ["Both edges belong to the majority spin.", "The remaining notes are on the crystal's structure and ground state.", "The crystal's relaxation began in space group Fm-3m with 10 atoms in the primitive cell, and didn't keep that symmetry.", "The gap depends on the magnetic order: on the k-points of the final runs in r²SCAN+U+rVV10, an order with opposed spins at +7.7 meV per Cr has a gap about 0.4 eV wider than the given order's."]}, "run_times": {"this_property": ["HSE06 single point with band energies (10 atoms, 3×3×3 k-mesh, bands at 4 k-points, spin-polarised): 31 s on 16 vCPUs (Intel Xeon)."]}}